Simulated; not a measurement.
{"formula": "LaBiCu2O2S2", "space_group": "P4mm", "property": "point defect", "of": {"defect": "S vacancy", "site": ["S", "1a", 0, 0, 0.5071]}, "method": {"name": "HSE06 supercell at one k-point, with the atoms held where r²SCAN left them after a search in PBEsol, and corrected for its size", "program": "VASP 6.6.1, with our DFT code for the band gap and the permittivities, and pydefect 0.10.1 for the correction", "known_error": "Seven anion vacancies' levels were 0.5 eV from measured ones on average."}, "notes": ["The remaining notes are on the crystal's structure and ground state.", "r²SCAN binds monovalent Cu in oxides too weakly against divalent Cu and the metal, by about 0.1 eV for each Cu atom in our test against measurement. So it makes Cu₂O unstable against CuO and Cu, though the real one is stable.", "The ground state's two gaps alone don't show whether spin–orbit coupling has inverted the bands.", "r²SCAN puts Cu's and Ag's filled d levels too high, so such a compound's gap is typically 0.6 to 1.1 eV too narrow, and can close.", "With spin–orbit coupling a gap in r²SCAN is usually too narrow, unless the bands are inverted, so it needn't be nearer the real one than the gap without."], "caution": "Some of these results are doubtful; see the notes after them.", "values": {"host_band_gap_eV": 1.42, "stable_charges": [2, 0], "further_charges_may_be_stable": true, "transition_levels": [{"charges": "+2/0", "above_valence_band_eV": 0.74, "below_conduction_band_eV": 0.67}]}, "structure": {"cell": {"a": 3.924, "c": 8.579}, "sites": [["La", "1a", 0, 0, 0], ["Bi", "1b", 0.5, 0.5, 0.2965], ["Cu", "2c", 0.5, 0, 0.6567], ["O", "2c", 0.5, 0, 0.1614], ["S", "1a", 0, 0, 0.5071], ["S", "1b", 0.5, 0.5, 0.8286]], "relaxed_in": "r²SCAN", "starting_structure": "a calculated one from the Open Quantum Materials Database"}, "ground_state": {"method": "r²SCAN", "program": "our DFT code", "energy_above_hull_meV_per_atom": 2, "magnetic_order": "none"}, "notes_on_the_results": {"notes": ["Charges from +2 to 0 were calculated, in a supercell of 64 atoms whose images lie 11.1 Å apart. There, at one mean-value k-point, away from Γ, VASP relaxed seven defect structures with PBEsol, and then, with r²SCAN, the best at each charge that the defect held. A relaxation stops, often at its first step in the second functional, once it is predicted to gain under 4 meV more in the first or 8 meV in the second, and that gain is counted. One that runs out of steps may have up to 50 meV left. The size correction (after Kumagai and Oba) uses a static permittivity of 22 to 44 by axis. Of two sites it is on the one that is lowest at a charge of +2, by 0.40 eV in PBEsol. Its other charges were started only there, and on another site its levels may differ.", "VASP then ran HSE06 on three of the defect's structures and on the perfect cell, with the atoms held. Those are the states that were stable in r²SCAN or might become so, and the hybrid hasn't tested any other charge. The valence-band top is the perfect cell's highest level, moved by r²SCAN's step from its k-point to the true top, and the gap of 1.4 eV is HSE06's by our DFT code. These values leave out spin–orbit coupling, which narrows the ground state's gap by 0.22 eV.", "As the Fermi level rises through the gap, the defect's charge goes from +2 to 0. (+2/0) lies 0.74 eV above the valence-band top and 0.67 eV below the conduction-band bottom. It takes more than one electron at once (negative U), and there the charge +1 lies 0.15 eV higher. No negative state was found to be stable in the gap.", "Counting from the valence-band top, the study from r²SCAN's energies, in the same gap, has (+2/0) at 0.75 eV.", "At a charge of +2, its 4 nearest Cu (at first 2.34 Å away) move about 0.45 Å outwards. At a charge of 0, its 4 nearest Cu (at first 2.34 Å away) move about 0.25 Å inwards.", "No run was made at a negative charge, since the search stops where PBEsol shows no level of the defect's own for more electrons, so such a state isn't ruled out."]}, "run_times": {"this_property": ["Our DFT code, r²SCAN single point, 2 runs (8 atoms): 11 s (64 k-points) and 16 s (294 k-points) on 4 vCPUs (Intel Xeon).", "Our DFT code, HSE06 single point (8 atoms, 128 k-points): 41 s on 16 vCPUs (Intel Xeon).", "Our DFT code, r²SCAN single point with band energies (8 atoms, 128 k-points, bands at 4 k-points): 11 s on 4 vCPUs (Intel Xeon).", "Our DFT code, r²SCAN DFPT Γ-point phonons, permittivity and Born charges with their ground state (8 atoms, 294 k-points, further k-points of its own for the field's response): 53 s on 16 vCPUs (AMD EPYC).", "pydefect, finite-size charge corrections, 9 runs: 2 to 4 s each on 4 vCPUs, summing to 21 s.", "Its runs, timed or not, include those on the perfect crystal, and the semilocal search for the defect's structures."]}}